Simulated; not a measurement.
{"material": "amorphous Ta₀.₉Sc₀.₁O₂.₄ on monolayer WS₂", "family": "amorphous insulators on monolayer channels", "design": {"channel": "WS2", "host": "Ta", "guest": "Sc", "share": 0.1, "nitrogen": 0}, "what": "one periodic stack of amorphous Ta₀.₉Sc₀.₁O₂.₄ and monolayer WS₂, with two interfaces", "formula": "Sc3Ta29W12H8O81S24", "method": "A stack is periodic, with one perfect trigonal prismatic sheet of 12 formula units between the two faces of a film of the insulator. The film was melted and quenched alone by the learned potential PET-MAD, with every mass set to 25 u, and four hydrogens on each face, which extra anions balance (two H₂O in an oxide). Restraints kept it within 21 Å, the anions apart, and each hydrogen on an anion near its face. That potential, with D3's dispersion, laid the sheet on the film and set the stack's height. Then r²SCAN+rVV10 relaxed its atoms for up to about eight steps at Γ, and r²SCAN at one other k-point lined up the sheet and the film's middle by the potentials at their atoms. The insulator's edges are medians over 6 cells of the glass alone, which PET-MAD quenched and r²SCAN relaxed. They are from PBE0 with 1/ε∞ of exact exchange, in one snapshot of PET-MAD's zero-point and 300 K vibrations. The sheet is cut from the 2H crystal, as r²SCAN+rVV10 relaxes that. Its edges are the free sheet's in HSE06, each moved as spin–orbit coupling moves r²SCAN's. The code is our DFT code, but for the crystal, the spin–orbit shifts and the glass's ε∞, which are VASP's.", "check_against_measurements": {"summary": "This method failed its check, against 20 barriers for holes by photoemission on MoS₂ and WS₂ of one or more layers. A change of insulator was 1.31 eV off (root mean square), where 0.5 was allowed and predicting no change gives 1.28. The values were 1.0 eV off, and the worst, one each of TiO₂ and ZnO, 2.5 eV. Three changes of channel on silica were 0.95 eV off, against 0.57. Six conduction edges by internal photoemission were from 0.4 eV too low to 1.4 eV too high. These figures are from before hydrogen was tethered to the anions in the melt. The channel's gap, which the barrier for electrons subtracts, is unchecked, as are the density, the permittivity and the bonds.", "properties": {}}, "caveats": ["The barriers rest on the dipoles of the film's faces, which the potential and the assumed amount of hydrogen set, and the standard errors leave that out. The potential feels no long-range field, and nothing keeps a film unpolarised. So a stack's barriers are for the film's middle, between faces whose own can differ by 2 eV. An insulator that is grown on a sheet may meet it quite differently, and its screening of the sheet's gap isn't included.", "A stack has a gap if r²SCAN gives it over 0.3 eV at its one k-point. The others are averaged in, and the mean is unsound if they are the majority.", "By our own rule, a cell is partly crystallised if its cations' strongest Bragg peak is over half a perfect crystal's. Glassy ones have 0.15 to 0.4 of it, and some lie between.", "The hybrid's gaps of these glasses can miss those of real films by about 2 eV either way. Silica's is 9.9 eV against a measured 8.9 (Afanas'ev and Stesmans, 2000).", "The quick quench leaves defects in some films, such as molecules of water, or silicon with under four anions."], "this_stack": {"electron_barrier_ev": 0.41, "hole_barrier_ev": 3.073, "r2scan_gap_at_one_k_point_ev": 2.192}, "mean_of_all_stacks": {"electron_barrier_ev": 0.782, "hole_barrier_ev": 2.702, "percent_with_a_gap": 100.0}, "partly_crystallised": false, "strongest_bragg_peak_of_the_cations": 0.27, "closest_pair_across_without_hydrogen": {"atoms": "S–O", "angstrom": 2.85}, "hydrogens_on_no_anion": 0, "oxygens_with_two_or_more_hydrogens": 1, "quench_ps": 13.8, "structure_from_learned_potential": {"lattice_angstrom": [[10.97, 0.0, 0.0], [-5.485, 9.5, 0.0], [0.0, 0.0, 26.134]], "sites_fractional": [["W", 0.1865, 0.6931, 0.0563], ["S", 0.8513, 0.3591, 0.9962], ["S", 0.8514, 0.3588, 0.1157], ["W", 0.3514, 0.0255, 0.0556], ["S", 0.0194, 0.6936, 0.9982], ["S", 0.0179, 0.6924, 0.1154], ["W", 0.1848, 0.1929, 0.0549], ["S", 0.852, 0.8586, 0.9959], ["S", 0.8509, 0.8592, 0.1157], ["W", 0.3522, 0.5253, 0.0555], ["S", 0.0177, 0.1924, 0.9955], ["S", 0.0183, 0.1919, 0.1151], ["W", 0.5182, 0.8585, 0.0552], ["S", 0.184, 0.5256, 0.9962], ["S", 0.1852, 0.5255, 0.1149], ["W", 0.5183, 0.3592, 0.0557], ["S", 0.1843, 0.025, 0.9958], ["S", 0.1854, 0.0283, 0.1147], ["W", 0.6846, 0.6919, 0.0558], ["S", 0.352, 0.359, 0.9956], ["S", 0.3507, 0.3582, 0.1153], ["W", 0.8508, 0.025, 0.0554], ["S", 0.5182, 0.6916, 0.9956], ["S", 0.5178, 0.6923, 0.1153], ["W", 0.6842, 0.192, 0.0557], ["S", 0.3506, 0.8585, 0.9957], ["S", 0.353, 0.8598, 0.1151], ["W", 0.85, 0.5244, 0.0561], ["S", 0.5177, 0.1921, 0.9959], ["S", 0.5172, 0.1919, 0.1155], ["W", 0.0179, 0.8606, 0.0563], ["S", 0.6855, 0.5256, 0.9959], ["S", 0.6847, 0.5258, 0.1158], ["W", 0.0173, 0.358, 0.0557], ["S", 0.6847, 0.026, 0.9956], ["S", 0.6841, 0.0251, 0.1152], ["O", 0.3414, 0.6721, 0.6134], ["O", 0.6235, 0.5739, 0.5494], ["O", 0.338, 0.4842, 0.3688], ["O", 0.1209, 0.0402, 0.7806], ["O", 0.6129, 0.8611, 0.546], ["O", 0.416, 0.3826, 0.4616], ["Sc", 0.7956, 0.0625, 0.5646], ["Ta", 0.971, 0.1522, 0.4516], ["O", 0.6167, 0.1465, 0.7095], ["O", 0.139, 0.8147, 0.4882], ["Ta", 0.0799, 0.3536, 0.7922], ["O", 0.7855, 0.629, 0.6542], ["O", 0.4915, 0.8595, 0.3241], ["O", 0.5762, 0.6915, 0.6196], ["O", 0.6231, 0.5391, 0.2412], ["Ta", 0.8543, 0.377, 0.4844], ["O", 0.9431, 0.396, 0.7676], ["O", 0.3208, 0.0506, 0.8534], ["O", 0.9497, 0.2989, 0.4194], ["O", 0.4202, 0.4449, 0.6752], ["Ta", 0.6319, 0.2672, 0.7737], ["O", 0.245, 0.6951, 0.4085], ["Ta", 0.9388, 0.5124, 0.8277], ["O", 0.8771, 0.4923, 0.4252], ["O", 0.507, 0.6625, 0.4818], ["O", 0.3662, 0.9097, 0.7701], ["O", 0.6277, 0.5598, 0.3492], ["O", 0.0615, 0.3138, 0.3217], ["O", 0.3753, 0.9776, 0.3745], ["Ta", 0.2693, 0.1689, 0.8178], ["O", 0.8515, 0.2112, 0.5069], ["O", 0.7807, 0.4523, 0.5325], ["O", 0.0645, 0.4248, 0.8536], ["O", 0.7811, 0.0931, 0.2959], ["Ta", 0.3924, 0.3376, 0.6173], ["Ta", 0.4563, 0.6486, 0.5594], ["Ta", 0.7422, 0.4724, 0.3745], ["O", 0.1357, 0.737, 0.5838], ["Ta", 0.1094, 0.8962, 0.2554], ["O", 0.6266, 0.8006, 0.4024], ["O", 0.5212, 0.2716, 0.6377], ["O", 0.8882, 0.8236, 0.7268], ["O", 0.8672, 0.0546, 0.3826], ["O", 0.3665, 0.9853, 0.6032], ["O", 0.9343, 0.5784, 0.8928], ["O", 0.3627, 0.1129, 0.4538], ["O", 0.6704, 0.5275, 0.4415], ["O", 0.9813, 0.1771, 0.5977], ["O", 0.136, 0.6696, 0.8111], ["O", 0.6812, 0.1345, 0.599], ["Sc", 0.5133, 0.5621, 0.4122], ["Ta", 0.9096, 0.977, 0.7684], ["O", 0.1216, 0.2621, 0.496], ["O", 0.1797, 0.7324, 0.6925], ["O", 0.7125, 0.8136, 0.2996], ["O", 0.9677, 0.1606, 0.8013], ["O", 0.9142, 0.7859, 0.2454], ["Ta", 0.0828, 0.8673, 0.5547], ["O", 0.0626, 0.9152, 0.623], ["O", 0.5709, 0.2882, 0.3754], ["O", 0.6682, 0.1026, 0.3808], ["Ta", 0.5389, 0.1106, 0.6395], ["O", 0.4405, 0.2855, 0.5447], ["O", 0.7113, 0.4194, 0.7268], ["Ta", 0.7535, 0.7191, 0.6014], ["O", 0.861, 0.6049, 0.3241], ["O", 0.529, 0.9667, 0.4604], ["Ta", 0.3041, 0.7972, 0.3452], ["Ta", 0.2592, 0.1964, 0.4787], ["O", 0.7256, 0.9489, 0.7478], ["Ta", 0.6187, 0.8667, 0.4712], ["Sc", 0.4055, 0.5195, 0.7424], ["O", 0.2528, 0.6278, 0.3031], ["O", 0.4711, 0.916, 0.6735], ["O", 0.8281, 0.9174, 0.6139], ["O", 0.17, 0.824, 0.3097], ["Ta", 0.7443, 0.6601, 0.2858], ["Ta", 0.5194, 0.1235, 0.415], ["O", 0.192, 0.8756, 0.2019], ["O", 0.1639, 0.0543, 0.532], ["O", 0.8595, 0.8735, 0.8301], ["O", 0.1161, 0.1124, 0.4268], ["Ta", 0.686, 0.9349, 0.3414], ["O", 0.6175, 0.0915, 0.7994], ["O", 0.8145, 0.3607, 0.3362], ["O", 0.2691, 0.3466, 0.7893], ["O", 0.641, 0.2706, 0.4699], ["Ta", 0.2849, 0.7957, 0.6311], ["O", 0.1243, 0.421, 0.2299], ["Ta", 0.774, 0.6198, 0.7313], ["O", 0.3529, 0.4118, 0.2625], ["Ta", 0.2534, 0.7144, 0.7563], ["O", 0.2146, 0.5177, 0.7457], ["O", 0.8871, 0.6264, 0.7876], ["O", 0.8218, 0.9796, 0.4839], ["O", 0.0502, 0.5089, 0.5006], ["O", 0.1668, 0.088, 0.2635], ["O", 0.8905, 0.7694, 0.5442], ["O", 0.2133, 0.209, 0.8818], ["Ta", 0.5579, 0.9554, 0.7461], ["Ta", 0.598, 0.4185, 0.5044], ["Ta", 0.1913, 0.682, 0.4785], ["O", 0.3505, 0.4555, 0.5721], ["O", 0.6127, 0.6009, 0.7575], ["O", 0.3352, 0.7137, 0.5206], ["Ta", 0.0211, 0.0667, 0.6389], ["O", 0.7399, 0.3678, 0.8305], ["Ta", 0.8736, 0.2342, 0.3478], ["O", 0.4472, 0.7394, 0.7541], ["O", 0.4551, 0.2477, 0.7823], ["O", 0.9917, 0.1012, 0.7044], ["Ta", 0.2473, 0.4555, 0.3078], ["O", 0.2243, 0.1876, 0.6334], ["H", 0.0482, 0.4407, 0.2324], ["H", 0.4559, 0.455, 0.2536], ["H", 0.2384, 0.1822, 0.254], ["H", 0.1758, 0.4698, 0.1993], ["H", 0.3522, 0.994, 0.8354], ["H", 0.9823, 0.6229, 0.9242], ["H", 0.8667, 0.7926, 0.8396], ["H", 0.1778, 0.2718, 0.8882]]}, "structure_after_r2scan": {"lattice_angstrom": [[10.97, 0.0, 0.0], [-5.485, 9.5, 0.0], [0.0, 0.0, 26.134]], "sites_fractional": [["W", 0.2262, 0.7278, 0.0552], ["S", 0.8914, 0.3925, 0.9947], ["S", 0.8917, 0.3937, 0.1149], ["W", 0.3917, 0.0605, 0.0548], ["S", 0.0604, 0.7285, 0.9956], ["S", 0.0569, 0.7259, 0.1143], ["W", 0.2258, 0.2278, 0.0539], ["S", 0.8922, 0.8938, 0.9945], ["S", 0.8922, 0.8945, 0.1148], ["W", 0.3928, 0.5606, 0.0547], ["S", 0.0582, 0.2278, 0.9943], ["S", 0.0588, 0.2265, 0.1143], ["W", 0.5586, 0.894, 0.0547], ["S", 0.2256, 0.5609, 0.9949], ["S", 0.226, 0.5603, 0.1147], ["W", 0.5588, 0.3941, 0.0546], ["S", 0.2256, 0.0605, 0.9943], ["S", 0.2256, 0.0629, 0.1143], ["W", 0.7258, 0.7272, 0.0547], ["S", 0.3929, 0.3948, 0.9942], ["S", 0.3919, 0.3934, 0.1146], ["W", 0.8917, 0.0603, 0.0544], ["S", 0.5591, 0.7274, 0.9947], ["S", 0.5591, 0.7273, 0.1148], ["W", 0.725, 0.2268, 0.0548], ["S", 0.3919, 0.894, 0.9947], ["S", 0.3927, 0.8945, 0.1151], ["W", 0.8912, 0.5596, 0.0544], ["S", 0.5585, 0.2269, 0.9946], ["S", 0.5585, 0.2274, 0.1148], ["W", 0.059, 0.8951, 0.0549], ["S", 0.7251, 0.5606, 0.9944], ["S", 0.7256, 0.5604, 0.1147], ["W", 0.0583, 0.3936, 0.0547], ["S", 0.7248, 0.0604, 0.9945], ["S", 0.7255, 0.0603, 0.1148], ["O", 0.3325, 0.6685, 0.6131], ["O", 0.6071, 0.557, 0.5508], ["O", 0.3255, 0.4725, 0.3683], ["O", 0.1075, 0.0341, 0.7813], ["O", 0.6048, 0.8451, 0.5467], ["O", 0.4039, 0.3701, 0.461], ["Sc", 0.7843, 0.0491, 0.5653], ["Ta", 0.958, 0.1397, 0.4514], ["O", 0.5994, 0.1381, 0.7104], ["O", 0.1207, 0.7987, 0.4867], ["Ta", 0.067, 0.3455, 0.7929], ["O", 0.771, 0.6151, 0.6546], ["O", 0.4795, 0.849, 0.324], ["O", 0.5609, 0.6759, 0.6207], ["O", 0.6179, 0.5274, 0.2428], ["Ta", 0.8424, 0.3652, 0.4856], ["O", 0.9325, 0.3923, 0.7683], ["O", 0.3044, 0.0375, 0.8525], ["O", 0.9322, 0.2849, 0.42], ["O", 0.4008, 0.4291, 0.6758], ["Ta", 0.6182, 0.2595, 0.7753], ["O", 0.2315, 0.6818, 0.4086], ["Ta", 0.9261, 0.5049, 0.8287], ["O", 0.8642, 0.4811, 0.4267], ["O", 0.4951, 0.6492, 0.4823], ["O", 0.3536, 0.8998, 0.7712], ["O", 0.6189, 0.5494, 0.3503], ["O", 0.0487, 0.3053, 0.3222], ["O", 0.3637, 0.964, 0.3764], ["Ta", 0.2553, 0.1605, 0.8195], ["O", 0.8392, 0.1982, 0.5076], ["O", 0.7689, 0.4422, 0.5328], ["O", 0.0503, 0.4151, 0.8544], ["O", 0.7699, 0.0818, 0.296], ["Ta", 0.3792, 0.3263, 0.6173], ["Ta", 0.4432, 0.6369, 0.5597], ["Ta", 0.7305, 0.4604, 0.3754], ["O", 0.1249, 0.7261, 0.5816], ["Ta", 0.1038, 0.8954, 0.2559], ["O", 0.6132, 0.7895, 0.4027], ["O", 0.5124, 0.2651, 0.6359], ["O", 0.8767, 0.8157, 0.726], ["O", 0.8546, 0.0431, 0.3828], ["O", 0.3568, 0.9779, 0.6029], ["O", 0.9307, 0.5792, 0.8933], ["O", 0.3498, 0.0997, 0.455], ["O", 0.6575, 0.5155, 0.4426], ["O", 0.9727, 0.1613, 0.5963], ["O", 0.1223, 0.6607, 0.8103], ["O", 0.6724, 0.1227, 0.6003], ["Sc", 0.5007, 0.5501, 0.4118], ["Ta", 0.8967, 0.9686, 0.7681], ["O", 0.1085, 0.2491, 0.4966], ["O", 0.1658, 0.7245, 0.692], ["O", 0.7019, 0.8011, 0.301], ["O", 0.9499, 0.1527, 0.7998], ["O", 0.908, 0.7771, 0.2463], ["Ta", 0.0643, 0.8515, 0.553], ["O", 0.0485, 0.8979, 0.6223], ["O", 0.5577, 0.2763, 0.3777], ["O", 0.6546, 0.0903, 0.3803], ["Ta", 0.5286, 0.1025, 0.6395], ["O", 0.4207, 0.2721, 0.5436], ["O", 0.7001, 0.411, 0.7283], ["Ta", 0.7386, 0.7058, 0.6023], ["O", 0.8533, 0.5958, 0.3262], ["O", 0.5236, 0.9596, 0.4625], ["Ta", 0.2912, 0.7845, 0.3451], ["Ta", 0.2472, 0.1847, 0.4789], ["O", 0.7127, 0.9407, 0.7474], ["Ta", 0.6083, 0.8539, 0.4715], ["Sc", 0.391, 0.5097, 0.7428], ["O", 0.2435, 0.617, 0.3031], ["O", 0.4568, 0.9084, 0.6741], ["O", 0.8139, 0.904, 0.6159], ["O", 0.1624, 0.8166, 0.3092], ["Ta", 0.74, 0.6518, 0.2861], ["Ta", 0.5072, 0.1099, 0.4158], ["O", 0.1943, 0.8892, 0.2026], ["O", 0.1476, 0.0388, 0.5311], ["O", 0.8442, 0.8639, 0.8292], ["O", 0.1051, 0.1045, 0.426], ["Ta", 0.6731, 0.9238, 0.3411], ["O", 0.6062, 0.0843, 0.7995], ["O", 0.7992, 0.3478, 0.3367], ["O", 0.2541, 0.3376, 0.7894], ["O", 0.6283, 0.2578, 0.4717], ["Ta", 0.271, 0.7884, 0.6306], ["O", 0.1192, 0.4093, 0.2283], ["Ta", 0.7616, 0.6116, 0.7321], ["O", 0.347, 0.4062, 0.2625], ["Ta", 0.2398, 0.705, 0.7556], ["O", 0.201, 0.5086, 0.7455], ["O", 0.8711, 0.6183, 0.7895], ["O", 0.8114, 0.9663, 0.484], ["O", 0.0395, 0.4934, 0.5007], ["O", 0.1552, 0.0847, 0.269], ["O", 0.8715, 0.7558, 0.5435], ["O", 0.1975, 0.2006, 0.8819], ["Ta", 0.5442, 0.9473, 0.7466], ["Ta", 0.5842, 0.4049, 0.5046], ["Ta", 0.1776, 0.6689, 0.4786], ["O", 0.3348, 0.4442, 0.5725], ["O", 0.5993, 0.5925, 0.7569], ["O", 0.3254, 0.7051, 0.5198], ["Ta", 0.0098, 0.0517, 0.639], ["O", 0.7274, 0.36, 0.832], ["Ta", 0.8612, 0.2232, 0.3477], ["O", 0.4335, 0.7302, 0.754], ["O", 0.4423, 0.2423, 0.7838], ["O", 0.9815, 0.0919, 0.7038], ["Ta", 0.2361, 0.4443, 0.3069], ["O", 0.2144, 0.1709, 0.6331], ["H", 0.0324, 0.4117, 0.227], ["H", 0.4501, 0.4478, 0.2548], ["H", 0.2264, 0.1726, 0.2542], ["H", 0.1739, 0.4629, 0.1988], ["H", 0.3295, 0.9771, 0.8335], ["H", 0.9883, 0.6264, 0.9229], ["H", 0.8548, 0.7884, 0.843], ["H", 0.1589, 0.2552, 0.8959]]}, "definitions": "The barrier for holes is the channel's valence edge less the insulator's, and that for electrons is the insulator's conduction edge less the channel's. By our own rule, the glass's valence edge passes over one filled level for every 20 anions, which in oxides usually puts it 0.2 to 0.7 eV under the highest, and with nitrogen can put it further. Its conduction edge passes over up to as many empty levels that are spread over fewer than ten atoms.", "run_times": ["r²SCAN and HSE06 on the channel in our DFT code, 2 runs (3 to 12 atoms): 22 to 28 s each on 16 vCPUs (AMD EPYC, Intel Xeon).", "melt, quench and vibrations of the glass with PET-MAD, 6 runs (102 atoms): 1,667 to 2,326 s each on 4 vCPUs (AMD EPYC).", "r²SCAN relaxation of the glass in our DFT code, 6 runs (102 atoms): 134 to 610 s each on 16 vCPUs (AMD EPYC, Intel Xeon).", "levels of the glass in our DFT code, once with HSE06 and twice with dielectric-dependent PBE0, 6 runs (102 atoms): 219 to 523 s each on 16 vCPUs (AMD EPYC, Intel Xeon).", "melt and quench of the film with PET-MAD, 16 runs (121 atoms): 1,872 to 2,459 s each on 4 vCPUs (AMD EPYC).", "relaxation of the sheet on the film with PET-MAD and D3, 16 runs (157 atoms): 323 to 616 s each on 4 vCPUs (AMD EPYC).", "r²SCAN+rVV10 relaxation of the stack in our DFT code, 16 runs (157 atoms): 62 to 310 s each on 16 vCPUs (AMD EPYC, Intel Xeon)."]}